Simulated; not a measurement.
{"formula": "Tl2CuPdF6", "space_group": "I4/mmm", "property": "refractive index and optical absorption", "method": {"name": "r²SCAN by independent particles, moved to HSE06's gap, without excitons, local fields, phonons or spin–orbit coupling", "program": "dft", "known_error": "We have no test on magnets, and in our tests on 54 other crystals with direct gaps over 1.2 eV, it missed the refractive index measured below the gap by 3% on average."}, "notes": ["Spin–orbit coupling, which is left out, may change the gap and this spectrum.", "The onsets share the error of HSE06's gap. In our tests on 44 magnetic insulators of 3d metals, HSE06 missed the measured gap, mostly an edge of absorption, by 0.7 eV on average, and was usually too wide.", "The remaining notes are on the crystal's structure and ground state.", "r²SCAN can choose the wrong magnetic order, or give one to a crystal that really has none."], "caution": "Some of these results are doubtful; see the notes after them.", "structure": {"cell": {"a": 5.808, "c": 8.842}, "sites": [["Tl", "4d", 0, 0.5, 0.25], ["Cu", "2a", 0, 0, 0], ["Pd", "2b", 0, 0, 0.5], ["F", "4e", 0, 0, 0.2574], ["F", "8h", 0.2342, 0.2342, 0]], "relaxed_in": "r²SCAN", "starting_structure": "a calculated one from the Open Quantum Materials Database"}, "values": {"refractive_index_at_long_wavelengths": 1.99, "electronic_permittivity": 3.98, "refractive_index_at_589_nm": 2.1, "refractive_index_at_589_nm_by_polarisation": {"across c": 2.13, "along c": 2.03}, "birefringence_at_long_wavelengths": 0.077, "birefringence_at_589_nm": 0.103, "abbe_number": 10, "onset_of_direct_absorption_at_1_per_μm_eV": 3.19, "onset_above_band_gap_eV": 0.01, "onset_of_direct_absorption_at_10_per_μm_eV": 3.31, "direct_absorption_at_589_nm_per_μm": 0, "efficiency_of_an_ideal_solar_cell_0.5_μm_thick_by_direct_absorption_percent": 2.8}, "ground_state": {"method": "r²SCAN", "program": "dft", "energy_above_hull_meV_per_atom": 6, "magnetic_order": "antiferromagnetic"}, "notes_on_the_results": {"notes": ["Every transition is moved up by 1.99 eV, which makes the least direct gap 3.19 eV, as in HSE06. That is also its band gap, to within 0.02 eV.", "The transition across r²SCAN's least direct gap is forbidden or nearly so: its Kane energy 2|p|²/m is under 0.01 eV. No transition at that point up to 3.0 eV higher has a mean Kane energy of 1 eV.", "Some polarisation reaches 1 per μm at 3.19 eV, and at 3.69 eV all of them do, a spread of 0.50 eV. By axis, it is first reached at 3.19 eV across c and 3.69 eV along c.", "Up to 10 eV, the mean ε₂, smoothed by 0.1 eV, has peaks of 5.5 at 4.0 eV, 2.7 at 4.9 eV and 3.9 at 8.5 eV.", "Sunlight (AM1.5G) offers 1.1 mA/cm² above the band gap of 3.18 eV, of which a film 500 nm thick on a mirror, with no reflection at its front, absorbs 1.1. With only the radiative loss of a perfect absorber with that gap, a film's efficiency would be 2.8%. That is as uncertain as the absorption near the edge.", "The shift exceeds the gap that it corrects, so the strength of the absorption near the edge is uncertain. Where that absorption is strong, the index is uncertain too, even at long wavelengths. In a magnet one shift for all transitions is crude, and those within an ion's own shell, which colour many such crystals, are missing. With Tl, spin–orbit coupling could lower the edge by anything from almost nothing to about 1.2 eV, and no value from this spectrum is corrected for that. If p, d or f levels of Tl form a band edge, spin–orbit coupling mixes them, which can brighten a weak or forbidden transition, though not one that parity forbids, and can shrink the spread between polarisations.", "The remaining notes are on the crystal's structure and ground state.", "The crystal's relaxation began in space group Fm-3m with 10 atoms in the primitive cell, and didn't keep that symmetry.", "Against the structure on which the magnetic orders were first compared, the lowest one's relaxation strains the crystal by up to 5.4% and shifts atoms by up to 0.13 Å.", "Without a U, the gap in r²SCAN of a compound with moments on an open d shell can be several times too narrow."]}, "run_times": {"this_property": ["HSE06 single point with band energies (20 atoms, 32 k-points, bands at 3 k-points, spin-polarised): 65 s on 16 vCPUs (Intel Xeon).", "r²SCAN single point with independent-particle optics (20 atoms, 150 k-points, 75-point k-mesh for the optics, 178 bands, k·p interpolation between the k-points, spin-polarised): 27 s on 16 vCPUs (AMD EPYC).", "r²SCAN single point with independent-particle optics (20 atoms, 150 k-points, 1 k-point for the optics, 37 empty bands, spin-polarised): 30 s on 16 vCPUs (AMD EPYC).", "Together these used 33 vCPU-minutes."]}}